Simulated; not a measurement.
{"formula": "PrCd2", "space_group": "P6/mmm", "property": "optical response and colour of a metal", "method": {"name": "r²SCAN", "program": "our DFT code", "known_error": "In our tests on 21 metals, its reflectance near 633 nm missed the measured one by 4 percentage points in the median, but by 19 to 28 in copper, TiN and AuAl₂, and in an earlier test by 38 in VN."}, "notes": ["The spectrum is that of independent particles, without local fields or spin–orbit coupling. The free electrons' damping isn't calculated, but taken as 0.1 eV. The transitions between bands are smeared by 0.1 eV, and their lifetimes, which would smooth peaks and dips, are left out.", "A reflectance is a flat surface's at normal incidence, and the colour is that of its mirror reflection in daylight. They and ε are means over polarisations. The film is free-standing and has that mean ε, and the sunlight is AM1.5G. The sphere is far smaller than the wavelength, and a value for a range is a mean over photon energy. The dip is the lowest clear local minimum from 390 to 750 nm, and its place is only rough.", "The 4f electrons of Pr are held in the core, so every transition from or to them is missing.", "The lowest plasmon is taken as the first energy at which ε₁ rises through zero with an ε₂ under 2, or under 5 if that zero is sharp. The strongest peak of energy loss can lie far higher. Over 8 eV ε₁ often grazes zero, so the plasmon can be many eV wide, and another zero could have counted. Its energy hasn't been tested against measurement.", "The remaining notes are on the crystal's structure and ground state.", "A measured crystal that otherwise matches it is reported with a distortion to a lower symmetry, which the calculated one lacks.", "Pr is calculated as trivalent, with its 4f electrons held in the core, so their moment and levels are left out. Its PAW file is pslibrary's, regenerated with an added f projector that was set by agreement with VASP."], "values": {"unscreened_plasma_energy_of_free_electrons_eV": 4.77, "least_unscreened_plasma_energy_over_polarisations_eV": 4.06, "polarisation_of_plasmon_and_onset": "along c", "lowest_plasmon_eV": 10.45, "interband_onset_eV": null, "reflectance_percent": {"450 nm": 51, "550 nm": 50, "633 nm": 55, "650 nm": 56}, "permittivity_at_633_nm": {"ε1": -5.9, "ε2": 12}, "dip_in_reflectance": {"wavelength_nm": 510, "reflectance_percent": 49}, "interband_ε2": {"0.5 eV": 25, "0.75 eV": 31, "1 eV": 30, "1.25 eV": 24, "1.5 eV": 27, "2 eV": 11, "3 eV": 13, "5 eV": 7.2}, "plasmonic_quality_−ε1/ε2_at_633_nm": 0.5, "colour_CIELAB": {"L*": 77, "a*": 4, "b*": 0, "C*": 4}, "sunlight_absorbed_by_an_opaque_piece_percent": 41, "daylight_through_a_10_nm_film_percent": 37, "width_of_hyperbolic_range_eV": 0.0, "absorption_of_a_small_sphere_in_water_um2_per_um3": {"400 to 700 nm": 17, "700 to 1350 nm": 5.9}, "mean_interband_ε2_from_800_to_2500_nm": 27}, "structure": {"cell": {"a": 5.037, "c": 3.561}, "sites": [["Pr", "1a", 0, 0, 0], ["Cd", "2d", "1/3", "2/3", 0.5]], "relaxed_in": "r²SCAN", "starting_structure": "a measured one from the Crystallography Open Database"}, "ground_state": {"method": "r²SCAN", "program": "our DFT code", "energy_above_hull_meV_per_atom": 0, "magnetic_order_without_4f_moments": "none"}, "notes_on_the_results": {"notes": ["The free electrons' plasma energy is 4.77 eV (4.1 across c and 5.9 along c). The plasmon is given for light polarised along c, where the crystal conducts best. With the transitions between bands, the lowest plasmon lies at 10.45 eV, where that polarisation's ε₁ rises through zero and ε₂, with the free electrons' part, is 0.56.", "Up to 8 eV, the mean ε₂ of the transitions between bands has local peaks of 32 at 0.9 eV, 14 at 3.1 eV and 7.4 at 5.0 eV. For light polarised along c, the ε₂ of the transitions between bands is already over 1 at 0.3 eV, the lowest energy that is looked at, so no onset is given. A clear window, in which it stays under 1 just above the plasmon, is looked for only where the plasmon lies under 5 eV.", "At 633 nm, by axis, ε is 0.55 + 11i across c and −19 + 13i along c. Depending on the polarisation, it reflects 43% across c and 79% along c, a contrast of 35 points by the unrounded values.", "Between 0.5 and 5 eV, a small sphere of it in water absorbs with its most prominent peak at 4.62 eV, where its cross-section for each volume is 81 μm² per μm³ and ε is −1.9 + 5.0i for the polarisation that absorbs most. The sphere's plasmon needs ε₁ near −3.5 and a small ε₂.", "From 1.93 eV to 3.17 eV, ε₁ is negative for one polarisation and positive for another, and that is the widest of several such stretches. But to count as hyperbolic it has to be larger in size than ε₂ in both, and no such range is 0.05 eV wide. Within that stretch it comes nearest at 2.48 eV, where ε is 5.3 + 12i across c and −8.8 + 9.3i along c.", "The remaining notes are on the crystal's structure and ground state.", "The crystal's relaxation began in space group P-3m1 with 3 atoms in the primitive cell, and ended within 0.03 Å of the higher symmetry of space group P6/mmm.", "An estimate puts this formula's other structure higher. It rests on a stored DFT result in VASP's r²SCAN, shifted by a fit to the scale of our DFT code's r²SCAN. Only the shift depends on a structure that a learned potential relaxed."]}, "run_times": {"this_property": ["Our DFT code, r²SCAN single point with independent-particle optics (3 atoms, 900 k-points, 28 empty bands): 9.5 min on 4 vCPUs (AMD EPYC)."]}}